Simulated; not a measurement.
{"formula": "BiMoO4F", "space_group": "P2_1/c", "property": "refractive index and optical absorption", "method": {"name": "r²SCAN with spin–orbit coupling, by independent particles, with the shift that would give HSE06's gap without the coupling, and without excitons, local fields or phonons", "program": "dft", "known_error": "In our tests it missed 15 measured gaps of compounds of Tl, Pb or Bi by 0.4 eV on average, mostly too low, and eight refractive indices were 4% too high."}, "notes": ["Each transition is smeared by 0.1 eV, which limits how well an onset is placed.", "The onsets share the error of HSE06's gap. In our tests on 35 oxides of early transition metals to which it gave over 4 eV, HSE06's gap was always wider than the measured one, mostly an edge of absorption, by 1.0 eV on average.", "The remaining notes are on the crystal's structure and ground state.", "With spin–orbit coupling a gap in r²SCAN is usually too narrow, so it needn't be nearer the real one than the gap without."], "structure": {"cell": {"a": 5.309, "b": 12.656, "c": 6.876, "beta": 113.35}, "sites": [["Bi", "4e", 0.1326, 0.0584, 0.3005], ["Mo", "4e", 0.4283, 0.1441, 0.8711], ["O", "4e", 0.2033, 0.0662, 0.9518], ["O", "4e", 0.2584, 0.6557, 0.4125], ["O", "4e", 0.3016, 0.2282, 0.2918], ["O", "4e", 0.4874, 0.076, 0.6647], ["F", "4e", 0.0696, 0.5976, 0.9823]], "relaxed_in": "r²SCAN", "starting_structure": "a guess, made by putting other elements into another crystal's structure, and relaxing or resizing it with learned potentials"}, "values": {"refractive_index_at_long_wavelengths": 2.16, "electronic_permittivity": 4.67, "refractive_index_at_589_nm": 2.25, "refractive_index_at_589_nm_by_polarisation": {"at 31° from c": 2.19, "along b": 2.26, "at 55° from a": 2.28}, "birefringence_at_long_wavelengths": 0.08, "birefringence_at_589_nm": 0.094, "abbe_number": 19, "onset_of_direct_absorption_at_1_per_μm_eV": 3.99, "onset_above_band_gap_eV": 0.13, "onset_of_direct_absorption_at_10_per_μm_eV": 4.07, "direct_absorption_at_589_nm_per_μm": 0, "efficiency_of_an_ideal_solar_cell_0.5_μm_thick_by_direct_absorption_percent": 0.0}, "ground_state": {"method": "r²SCAN", "program": "dft", "energy_above_hull_meV_per_atom": 0, "magnetic_order": "none"}, "notes_on_the_results": {"notes": ["Every transition is moved up by 0.80 eV, which without the coupling would make the least direct gap 4.27 eV, as in HSE06. The coupling narrows r²SCAN's least direct gap by 0.27 eV, to 3.19 eV, which the shift makes 3.99 eV. It narrows r²SCAN's band gap by 0.26 eV, and the same change turns the 4.12 eV in HSE06 into 3.86 eV.", "Up to 11 eV, the mean ε₂, smoothed by 0.1 eV, has peaks of 6.0 at 6.0 eV and 5.7 at 8.2 eV.", "Without the coupling, by the same functional and shift, absorption would reach 1 per μm at 4.27 eV, which is 0.15 eV above its band gap of 4.12 eV; the index at 589 nm would be 2.20; the Abbe number would be 21.4; a film's efficiency would be 0.0%.", "The remaining notes are on the crystal's structure and ground state.", "Without spin–orbit coupling, a wide gap in r²SCAN of an oxide of Bi is typically within about 10% of the measured edge of absorption."]}, "run_times": {"this_property": ["r²SCAN single point (28 atoms, 24 k-points): 17 s on 4 vCPUs (AMD EPYC).", "HSE06 single point with band energies (28 atoms, 12 k-points, bands at 8 k-points): 33 s on 16 vCPUs (AMD EPYC).", "r²SCAN+SOC single point with band energies (28 atoms, 24 k-points, with a search for the band edges over many further k-points): 28 s on 16 vCPUs (AMD EPYC).", "r²SCAN+SOC single point with independent-particle optics (28 atoms, 81 k-points, 648-point k-mesh for the optics, 458 bands): 21 min on 16 vCPUs (AMD EPYC).", "r²SCAN single point with independent-particle optics, 2 runs (28 atoms, 229 bands): 57 s (48 k-points, k·p interpolation between the k-points) and 2.3 min (81 k-points, 648-point k-mesh for the optics) on 16 vCPUs (AMD EPYC).", "Together these used 6.8 vCPU-hours."]}}